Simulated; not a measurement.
{"formula": "CoSeS", "space_group": "P2_13", "property": "magnetic ground state among collinear orders", "method": {"name": "r²SCAN", "program": "dft", "known_error": "On metals of V to Ni other than oxides and halides in our tests, it told rightly whether a magnet has a net moment or is an antiferromagnet in 82 of 96, made strong magnets' net moments 14% too large on average, and gave moments to 13 of 22 that have no magnetic order. Its competing phases and elements may have used any of our builds. Put on one zero, their energies agreed within 0.13 meV per atom in nine of ten, but about one magnetic run in fifty ended in another state."}, "notes": ["The moments are spins alone, and a site's is that within a sphere whose radius is about 0.4 of its atom's shortest bond.", "The polarisation is averaged over about 0.1 eV.", "Without a U, r²SCAN can turn an insulating sulfide or selenide with moments into a metal, as r²SCAN did GaV₄S₈ in our tests, though most such metals had no gap in HSE06 either.", "r²SCAN can give a metal moments that are too large, or that the real one lacks, and can choose the wrong order."], "caution": "Some of these results are doubtful; see the notes after them.", "structure": {"cell": {"a": 5.709}, "sites": [["Co", "4a", 0.0092, 0.0092, 0.0092], ["Se", "4a", 0.3832, 0.3832, 0.3832], ["S", "4a", 0.613, 0.613, 0.613]], "relaxed_in": "r²SCAN", "starting_structure": "a calculated one from the Materials Project"}, "values": {"magnetic_order": "ferromagnetic", "kind_of_order_is_decided_in_this_method": true, "net_moment_μB_per_formula_unit": 1.0, "magnetisation_T": 0.25, "site_moments_μB": {"Co": 1.08, "Se": -0.04}, "spin_polarisation_at_fermi_level_percent": 100, "whole_band_gap_of_the_insulating_spin_eV": 1.37, "list_of_orders": [{"order": "parallel spins", "energy_meV_per_magnetic_atom": 0}, {"order": "spins opposed in 1/4 of the Co–Co pairs at 3.96 Å and 1/4 at 4.11 Å", "energy_meV_per_magnetic_atom": 53}, {"order": "spins opposed in 1/3 of the Co–Co pairs at 3.96 Å and 1/3 at 4.11 Å", "energy_meV_per_magnetic_atom": 59}, {"order": "spins opposed in 2/3 of the Co–Co pairs at 3.96 Å and 1/3 at 4.11 Å", "energy_meV_per_magnetic_atom": 90}]}, "ground_state": {"method": "r²SCAN", "program": "dft", "energy_above_hull_meV_per_atom": 24}, "notes_on_the_results": {"notes": ["By their coarse meshes of k-points, the list's energies can be several meV off.", "This is the lowest state found from 15 collinear starts. The list's distances and energies, per Co, are from rougher runs with fewer k-points, on the structure relaxed from parallel spins. With the two compared states relaxed and with the full k-points, the best other state of short period (spins opposed in 2/3 of the pairs at 3.96 Å and 2/3 at 4.11 Å) lies 87 meV per Co higher. An order that turns over less often, as with two layers up and two down, or unevenly, as with one spin in four, lies closer to parallel spins, at +53 meV per Co with the full k-points, but isn't counted as the best other state. The list leaves out further states, from +91 up.", "The Co ions lie on a symmetry axis and, by a rough count from the net moment, may have their d level partly filled, and no run started from a Jahn–Teller distortion that alternates from ion to ion. So r²SCAN could have missed a gap that needs such a distortion, or an order of the orbitals or charges.", "It is a half-metal, with its gap in the minority spin."]}}